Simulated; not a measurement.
{"film": "hydrogenated amorphous silicon carbonitride (SiCN:H) with 39% H", "gas": "H₂O", "method": "Plane-wave PAW DFT in VASP 6.6.1, at Γ, in fixed periodic cells with one neutral molecule or atom of the gas. The learned potential PET-MAD-S 1.6, with D3, proposed the sites and paths, and chose the optimiser's steps. Any structure here was then relaxed on r²SCAN+rVV10's own forces, with a cutoff of 400 eV and VASP's standard PAW datasets for most non-metals. Those settings also gave the vibrations, and leave multiple bonds such as N₂'s about 1% too long. Energies are single points at those structures, with more accurate datasets and a cutoff of 600 eV, in r²SCAN+rVV10, rev-vdW-DF2, PBE0-D3(BJ) and r²SCAN. The last lacks long-range dispersion, and any of them may prefer another site or path than the first's. Spin is assumed to be absent. Energies have no zero-point or thermal term, unless they say so.", "cells": "The film is modelled by 5 periodic cells, with no surface, which were chosen from 12 for a low energy and a wide gap. Each was built from chosen groups, with no dangling bond, by Wooten, Winer and Weaire's bond switching on our own rough springs, at a chosen 1.9 g/cm³, so its chemistry is assumed, and a deposited film has more defects. The learned potential PET-MAD-S 1.6 then relaxed each, with or without a brief anneal, and kept whichever of 50 or more local disturbances lowered it, and r²SCAN+rVV10 relaxed it to zero stress. This case tried 5 of them, with their atoms relaxed again in VASP.", "check_against_measurements": "This case has no verdict of its own. r²SCAN+rVV10's medians, with zero-point energy, were compared with measurements by marks that were set beforehand. For He, Ne, H₂, O₂, Ar and N₂ in plain, melt-quenched amorphous SiO₂ they're 0.07 eV from silica glass's heats of solution on average, and five bind too strongly. That passes the mark of 0.1 eV, but is 64% of their mean size, so it shows little more than that they're small. SiO₂ of ordinary density that was built by bond switching does the same.", "known_errors": "These are in r²SCAN+rVV10, with percentages of the values' mean size. A case's cells scatter by 0.12 eV (33%) on average, as a standard deviation, so a median of five is itself rough. In cells of 22 films, nearly all of light elements, eight k-points, relaxing at the final settings, or single points in a second code (our DFT code) each moved the value by at most 0.006 eV (under 2%) on average, as did eight copies of the cell with one molecule, in the learned potential. A harder search from another seed found a site more than 0.05 eV lower in 1 of 30 cells, by 0.38 eV (57% of that one).", "film_alone": {"atoms_in_a_cell": {"Si": 36, "N": 22, "C": 28, "H": 54}, "density_g_per_cm3": 1.9, "median_gap_at_Γ_eV": {"r²SCAN+rVV10": 3.89, "rev-vdW-DF2": 3.31, "PBE0-D3(BJ)": 5.46, "r²SCAN": 3.99}}, "definitions": "A cell's energy of solution is that of moving one molecule or atom from the vacuum to the lowest site found in that cell, and is negative where it binds. The gas has to stay whole, with no new covalent bond, though it may bind to a metal's ion, and H₂O, NH₃, HF and H₂ to any cation. The potential relaxed it from dozens of starts in each cell, and r²SCAN+rVV10 from the lowest few of those. A real film also has rare sites that cells so small lack, which could hold the first of a gas more tightly. The gas's vibrations are harmonic, with the film held. One whose force constant is negative or under 0.05 eV/Å² is listed as soft, and is raised to that wherever it's used. The film's strain energy is that of its atoms as they stand, with the gas taken away, minus the relaxed film's. Two of the film's atoms count as bonded up to 0.33 Å beyond their covalent radii's sum, but not a metal to a metal, Si or Ge, nor two cations that only share an edge. A bond is listed as broken or made only if their distance also changes by more than 0.5 Å.", "cells_with_a_value": 5, "doubts": ["Some of these results are doubtful; see the notes after them."], "free_gas_in_r²SCAN+rVV10": {"bonds_Å": [0.964, 0.965], "wavenumbers_per_cm": [1610, 3790, 3910]}, "median_energy_of_solution_eV": {"r²SCAN+rVV10": -0.61, "rev-vdW-DF2": -0.54, "PBE0-D3(BJ)": -0.56, "r²SCAN": -0.41}, "methods_with_dispersion_agree": {"on_the_sign": true, "spread_eV": 0.07, "as_a_percent_of_r²SCAN+rVV10's": 11}, "r²SCAN+rVV10's_median_with_the_gas's_zero-point_energy_eV": -0.51, "by_cell": {"cell 1": {"energy_above_the_free_gas_eV": {"r²SCAN+rVV10": -0.47, "rev-vdW-DF2": -0.43, "PBE0-D3(BJ)": -0.44, "r²SCAN": -0.32}, "r²SCAN+rVV10": {"zero-point_energy_above_the_free_gas's_eV": 0.06, "gas's_wavenumbers_per_cm": [70, 120, 140, 190, 290, 400, 1600, 3650, 3820], "gas's_bonds_Å": [0.968, 0.973], "nearest_contacts_Å": "H···H 1.69, O···H 1.98, H···H 2.30, H···H 2.44, H···H 2.45, O···H 2.59", "gas's_Bader_charge": -0.01, "from_its_centre_to_the_untouched_film's_nearest_atom_Å": 2.08, "film's_largest_move_Å": "H 0.32", "film's_strain_energy_eV": 0.04, "film's_bonds_changed": "none", "gas's_atoms_from_its_centre_Å": "O 0.02 -0.02 -0.06; H -0.82 0.43 0.13; H 0.45 -0.12 0.80", "film's_atoms_within_4_Å_of_that_centre": "H -0.71 -1.66 -0.91; H -2.34 1.16 -0.04; H 0.27 0.98 -2.44; H 1.47 1.80 1.54; N -1.07 -2.58 -1.18; H -0.12 0.44 3.11; H -0.12 -1.33 2.85; H -1.36 1.62 -2.62; H -1.61 1.98 2.29; H -0.48 -3.15 1.29; C -0.46 1.32 -3.18; C -0.26 -0.53 3.60; H -0.65 3.37 -1.33; H 2.51 -2.58 -1.43; Si -0.84 -3.80 0.01; H -0.04 3.64 1.67"}}, "cell 2": {"energy_above_the_free_gas_eV": {"r²SCAN+rVV10": -0.58, "rev-vdW-DF2": -0.54, "PBE0-D3(BJ)": -0.53, "r²SCAN": -0.4}, "r²SCAN+rVV10": {"zero-point_energy_above_the_free_gas's_eV": 0.07, "gas's_wavenumbers_per_cm": [100, 120, 150, 190, 400, 620, 1600, 3510, 3830], "gas's_bonds_Å": [0.966, 0.98], "nearest_contacts_Å": "H···N 1.98, O···H 2.28, H···H 2.30, O···H 2.45, H···H 2.55, H···H 2.55", "gas's_Bader_charge": -0.02, "from_its_centre_to_the_untouched_film's_nearest_atom_Å": 2.33, "film's_largest_move_Å": "H 0.12", "film's_strain_energy_eV": 0.03, "film's_bonds_changed": "none", "gas's_atoms_from_its_centre_Å": "O -0.05 -0.01 -0.04; H 0.68 -0.61 0.23; H 0.10 0.82 0.41", "film's_atoms_within_4_Å_of_that_centre": "H -1.40 -1.53 -1.05; H -1.42 -1.88 0.76; H -1.89 -0.33 2.00; H 1.16 -0.26 -2.61; N 1.53 -2.30 0.83; H 2.86 -0.41 -0.44; H 0.48 -0.96 2.75; H -2.86 1.03 -0.29; H -1.60 2.70 0.71; N -1.24 -2.85 1.01; C -1.91 -2.04 -1.88; C 0.85 -1.22 -3.05; Si 0.25 -3.47 0.45; Si 1.47 -2.04 2.53; H 3.30 1.20 -1.00; C -2.96 -0.19 2.17; Si -1.02 -1.26 -3.32; C 3.69 0.30 -0.49; H -1.50 0.14 -3.51; Si -3.80 0.30 0.60; H -0.33 3.84 0.22; N 0.20 -3.68 -1.24; Si 1.37 -2.93 -2.27"}}, "cell 3": {"energy_above_the_free_gas_eV": {"r²SCAN+rVV10": -0.67, "rev-vdW-DF2": -0.59, "PBE0-D3(BJ)": -0.64, "r²SCAN": -0.48}, "r²SCAN+rVV10": {"zero-point_energy_above_the_free_gas's_eV": 0.09, "gas's_wavenumbers_per_cm": [90, 140, 220, 320, 430, 710, 1620, 3420, 3810], "gas's_bonds_Å": [0.967, 0.984], "nearest_contacts_Å": "O···H 1.83, H···H 1.88, H···N 1.97, H···H 2.13, H···C 2.41, H···Si 2.67", "gas's_Bader_charge": -0.03, "from_its_centre_to_the_untouched_film's_nearest_atom_Å": 1.84, "film's_largest_move_Å": "H 0.17", "film's_strain_energy_eV": 0.06, "film's_bonds_changed": "none", "gas's_atoms_from_its_centre_Å": "O -0.05 -0.03 0.03; H 0.84 -0.42 -0.05; H 0.02 0.83 -0.42", "film's_atoms_within_4_Å_of_that_centre": "H -0.23 -0.16 1.84; H -0.05 2.33 -1.56; N -0.18 -0.61 2.76; H 0.86 2.75 -0.08; N 2.68 -1.00 -0.49; H -0.29 -2.66 1.23; H -2.66 -0.09 1.49; H -0.14 -2.32 -2.01; H 2.40 1.54 1.45; H -2.87 -0.91 -1.24; C 0.33 3.16 -0.94; Si 2.71 -0.06 -1.92; N 1.44 -0.43 -3.04; N 2.81 1.53 -1.43; Si -0.19 -2.32 2.67; H 2.86 -0.43 2.30; Si 0.97 -2.12 -2.98; H -0.55 3.72 -0.61; H 0.65 2.35 3.04"}}, "cell 4": {"energy_above_the_free_gas_eV": {"r²SCAN+rVV10": -0.61, "rev-vdW-DF2": -0.51, "PBE0-D3(BJ)": -0.56, "r²SCAN": -0.41}, "r²SCAN+rVV10": {"zero-point_energy_above_the_free_gas's_eV": 0.1, "gas's_wavenumbers_per_cm": [100, 170, 210, 420, 500, 750, 1630, 3360, 3780], "gas's_bonds_Å": [0.968, 0.987], "nearest_contacts_Å": "H···N 1.90, H···H 2.05, O···H 2.08, H···H 2.13, H···H 2.40, H···H 2.42", "gas's_Bader_charge": -0.04, "from_its_centre_to_the_untouched_film's_nearest_atom_Å": 2.09, "film's_largest_move_Å": "H 0.09", "film's_strain_energy_eV": 0.05, "film's_bonds_changed": "none", "gas's_atoms_from_its_centre_Å": "O 0.04 0.02 -0.05; H -0.94 -0.13 -0.02; H 0.33 -0.11 0.86", "film's_atoms_within_4_Å_of_that_centre": "H -0.58 1.86 -0.79; H 1.48 -1.79 0.59; H -0.68 -2.48 0.49; H 1.04 0.17 -2.51; H -0.41 1.76 2.16; N -1.29 2.05 -1.50; N -2.81 -0.44 0.00; H 1.39 -1.31 2.27; H 1.97 -1.85 -1.34; N -1.44 -2.47 1.17; C 1.95 -1.92 1.57; Si -1.22 1.00 -2.87; N -0.31 -0.64 3.23; H -1.84 -1.41 -2.37; H 2.86 1.09 1.36; C 0.55 0.68 -3.34; Si -1.07 0.93 3.20; C -2.32 -0.50 -2.75; Si -2.93 -2.18 0.36; Si -3.45 0.62 1.17; Si -0.92 -2.26 2.80; N -3.06 2.23 0.69; Si -3.58 0.01 -1.51; H 0.53 -0.63 3.80; Si -2.76 2.74 -0.91"}}, "cell 5": {"energy_above_the_free_gas_eV": {"r²SCAN+rVV10": -0.74, "rev-vdW-DF2": -0.7, "PBE0-D3(BJ)": -0.68, "r²SCAN": -0.55}, "r²SCAN+rVV10": {"zero-point_energy_above_the_free_gas's_eV": 0.08, "gas's_wavenumbers_per_cm": [120, 140, 180, 260, 520, 730, 1600, 3290, 3810], "gas's_bonds_Å": [0.966, 0.99], "nearest_contacts_Å": "H···N 1.88, O···H 2.07, O···H 2.11, H···H 2.12, O···H 2.77, H···Si 2.79", "gas's_Bader_charge": -0.03, "from_its_centre_to_the_untouched_film's_nearest_atom_Å": 2.17, "film's_largest_move_Å": "H 0.48", "film's_strain_energy_eV": 0.06, "film's_bonds_changed": "none", "gas's_atoms_from_its_centre_Å": "O 0.05 -0.01 0.04; H -0.05 -0.41 -0.84; H -0.72 0.59 0.17", "film's_atoms_within_4_Å_of_that_centre": "H 1.64 0.95 0.96; H -0.35 -1.62 1.34; H -1.27 -2.14 -0.72; N -1.86 1.92 0.86; H -0.12 -0.40 2.78; N 2.22 1.31 1.72; N -0.70 -2.28 2.05; H 1.11 -3.02 0.17; C -0.19 0.58 3.21; H -2.82 -1.55 0.90; H 3.40 -0.36 -0.25; Si -1.23 1.96 2.55; H 2.00 2.63 -1.12; H 1.43 -2.63 -1.94; Si -1.50 3.45 0.10; Si 1.31 1.69 3.12; Si -2.41 -2.16 2.18; H -3.31 1.21 -1.69"}}}, "notes_on_the_results": {"doubts": ["The gas broke up or bonded to the film in 28 of the learned potential's 972 relaxations to a site. Those runs are left out. Many starts force it into tight places, so that share isn't a likelihood. Such a reaction could hold it more tightly, or carry it through in another form."]}, "run_times": ["r²SCAN+rVV10 relaxation and vibrations of the free gas, in VASP (3 atoms): 507 s on 16 vCPUs (Intel Xeon).", "single points in r²SCAN+rVV10, then rev-vdW-DF2, then r²SCAN, then PBE0-D3(BJ), in VASP, 16 runs (3 to 143 atoms): 158 to 1,268 s each on 16 vCPUs (AMD EPYC, Intel Xeon).", "r²SCAN+rVV10 relaxation of the film alone, in VASP, 7 runs (140 atoms): 214 to 451 s each on 16 vCPUs (AMD EPYC, Intel Xeon).", "the search for sites and paths with the learned potential PET-MAD-S 1.6, 5 runs (143 atoms): 2,948 to 10,024 s each on 16 vCPUs (AMD EPYC, Intel Xeon).", "r²SCAN+rVV10 relaxation of the gas at a site, in VASP, 20 runs (143 atoms): 174 to 515 s each on 16 vCPUs (AMD EPYC, Intel Xeon).", "r²SCAN+rVV10 search for the saddle at a top, in VASP, 28 runs (143 atoms): 330 to 1,139 s each on 16 vCPUs (AMD EPYC, Intel Xeon).", "r²SCAN+rVV10 relaxations from both sides of the highest top, in VASP, 5 runs (143 atoms): 893 to 1,927 s each on 16 vCPUs (AMD EPYC).", "single points in r²SCAN+rVV10, in VASP, 10 runs (140 atoms): 208 to 314 s each on 16 vCPUs (AMD EPYC, Intel Xeon).", "r²SCAN+rVV10 vibrations of the gas in the held film, in VASP, 10 runs (143 atoms): 692 to 1,340 s each on 16 vCPUs (AMD EPYC, Intel Xeon)."]}